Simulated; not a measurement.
{"material": "amorphous Co₈₅B₁₅", "nominal_atomic_percent": {"B": 15.0, "Co": 85.0}, "how_its_cells_were_made": "The learned potential PET-OMat-S 1.0 cooled 4 melts of about 100 atoms (starting temperature 2400 to 2700 K) at 67 to 75 K/ps, with its pressure corrected to DFT's, to 45% of their starting temperature, and then to 300 K in a few ps. VASP, in r²SCAN at one k-point, with collinear spin from a ferromagnetic start, then relaxed each glass's atoms and volume at 0 K. So fast a quench leaves more disorder than a real glass has, and the composition may really crystallise or unmix.", "cell": "Number 4 of 4. One cell's values scatter about the glass's.", "atoms_in_the_cell": {"B": 15, "Co": 85}, "structure": {"method": "A learned potential's quench, relaxed in r²SCAN by VASP.", "cubic_cell_side_angstrom": 10.026, "positions_angstrom": {"B": [[3.82, 8.85, 5.74], [8.68, 9.01, 3.64], [5.65, 8.89, 8.47], [1.71, 4.01, 5.08], [8.7, 0.39, 8.16], [2.29, 5.38, 2.29], [9.08, 7.94, 2.28], [0.54, 5.14, 7.95], [6.85, 1.67, 6.35], [5.93, 6.79, 3.18], [8.55, 4.24, 5.87], [1.98, 7.96, 0.48], [8.96, 8.15, 5.92], [9.39, 1.65, 1.53], [5.0, 0.43, 3.7]], "Co": [[2.46, 8.0, 6.99], [1.17, 1.97, 4.82], [3.91, 8.41, 9.73], [4.82, 2.06, 6.84], [7.4, 8.37, 7.28], [9.89, 5.42, 9.89], [3.68, 1.88, 4.65], [4.12, 9.78, 7.67], [2.53, 1.37, 8.4], [7.43, 4.26, 4.01], [0.03, 8.22, 0.32], [2.37, 9.93, 0.95], [7.92, 7.05, 0.91], [2.58, 2.88, 6.71], [6.03, 2.2, 4.56], [8.5, 9.85, 1.61], [2.9, 6.17, 0.54], [3.71, 6.54, 5.54], [6.76, 8.5, 2.55], [6.16, 9.25, 0.41], [1.29, 1.52, 2.25], [7.71, 2.51, 2.46], [3.83, 1.71, 2.14], [3.97, 4.2, 5.07], [6.64, 3.76, 6.23], [2.43, 3.55, 3.24], [0.42, 6.74, 6.38], [6.07, 0.99, 1.99], [8.12, 8.99, 9.38], [7.23, 0.39, 3.92], [7.92, 6.46, 3.35], [0.31, 3.64, 6.47], [5.53, 0.03, 5.66], [8.79, 3.2, 0.2], [1.83, 9.31, 8.79], [0.74, 9.05, 2.63], [5.04, 5.13, 9.69], [0.48, 1.18, 7.09], [1.4, 6.9, 8.75], [8.09, 6.18, 5.89], [8.57, 2.39, 5.14], [4.5, 4.54, 7.26], [5.86, 3.01, 0.74], [6.54, 0.6, 8.04], [5.89, 5.9, 4.99], [6.33, 5.1, 1.95], [5.14, 7.1, 1.3], [7.52, 1.32, 0.01], [0.57, 3.13, 8.78], [9.77, 4.97, 4.45], [2.2, 5.28, 6.71], [2.7, 0.06, 3.59], [9.92, 8.84, 7.64], [9.89, 3.17, 3.09], [4.17, 2.98, 8.99], [9.83, 7.41, 4.23], [8.27, 0.17, 6.11], [8.75, 4.84, 1.9], [8.78, 6.85, 8.4], [1.87, 5.87, 4.17], [5.28, 7.75, 6.7], [1.1, 4.07, 1.25], [8.46, 2.27, 7.61], [2.36, 2.32, 0.37], [6.23, 7.2, 9.23], [4.41, 9.36, 1.99], [4.72, 8.2, 4.06], [2.52, 0.37, 6.08], [4.57, 0.87, 9.88], [5.09, 3.49, 3.03], [7.36, 5.07, 9.85], [7.09, 8.16, 4.9], [3.68, 4.05, 1.22], [9.46, 0.88, 3.57], [4.14, 5.73, 3.14], [2.8, 7.66, 2.38], [6.47, 3.19, 8.53], [3.84, 6.54, 8.24], [0.44, 9.59, 5.24], [8.57, 4.58, 7.88], [0.54, 6.5, 2.02], [0.06, 0.89, 9.74], [6.46, 5.74, 7.56], [2.42, 4.53, 8.97], [2.13, 8.14, 4.66]]}}, "density": {"method": "The volume that VASP's r²SCAN gave after the learned potential's quench.", "known_error": "Against 31 measured amorphous metals it was 3% high on average, and its root-mean-square error in a change was 9%.", "g_per_cm3": 8.52}}